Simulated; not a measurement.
{"formula": "Ti2RhN", "space_group": "R-3m", "property": "plasma frequency and Fermi velocity", "method": {"name": "r²SCAN", "program": "The DFT code and BoltzTraP2 26.3.1", "known_error": "In our tests on 28 metals, its plasma frequencies missed the measured ones by 13% in the median and were mostly too high, most of all in the magnets Fe and FeSn, at 1.7 and 2.6 times the measured."}, "notes": ["BoltzTraP2 interpolated the bands from 512 irreducible k-points. The sums over the Fermi surface are at 300 K, without spin–orbit coupling. The plasma frequency is Drude's, unscreened. All electrons are taken to have one mean free path λ, which isn't calculated. Correlations that make electrons heavier are left out."], "values": {"plasma_frequency_eV": 4.53, "rms_fermi_velocity_1e5_m_per_s": 3.25, "resistivity_times_mean_free_path_1e-16_ohm_m2": 8.69, "lowest_plasma_frequency_eV": 3.16, "highest_plasma_frequency_eV": 5.08, "resistivity_times_mean_free_path_along_best_axis_1e-16_ohm_m2": 6.93, "resistivity_times_mean_free_path_along_worst_axis_1e-16_ohm_m2": 17.6}, "structure": {"cell": {"a": 2.94, "c": 19.718}, "sites": [["Ti", "6c", 0, 0, 0.2274], ["Rh", "3a", 0, 0, 0], ["N", "3b", 0, 0, 0.5]], "relaxed_in": "r²SCAN", "starting_structure": "a calculated one from the Alexandria database"}, "ground_state": {"method": "r²SCAN", "program": "dft", "energy_above_hull_meV_per_atom": 104, "magnetic_order": "none"}, "notes_on_the_results": {"notes": ["The plasma frequency is 5.08 eV in the ab plane and 3.16 along c, with a root mean square of 4.53. On their own k-mesh, these sums have 0.91 states per eV and atom at the Fermi level.", "The resistivity times λ is 6.93 × 10⁻¹⁶ Ω m² in the ab plane and 17.6 along c, with a harmonic mean of 8.69."]}, "run_times": {"this_property": ["r²SCAN single point with band energies, 3 runs (4 atoms, 968 k-points): from 8 s (bands at 169 k-points) to 13 s (bands at 512 k-points) on 4 vCPUs (AMD EPYC), summing to 33 s.", "BoltzTraP2, band interpolation and Boltzmann transport, 2 runs (4 atoms, 5 bands): 5 s (169 irreducible k-points) and 8 s (512 irreducible k-points) on 4 vCPUs (AMD EPYC).", "Together these used 3.1 vCPU-minutes."]}}